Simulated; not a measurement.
{"formula": "NaCa2Al4(CO3)4(OH)8Cl", "space_group": "P4/nmm", "property": "effective masses", "method": {"name": "r²SCAN+rVV10 without spin–orbit coupling or phonons, as the bare bands' conductivity masses, averaged over each edge's carriers at 300 K", "program": "The DFT code and BoltzTraP2 26.3.1", "known_error": "We have no test on bands as narrow as its holes', whose masses depend strongly on the functional, and whose real carriers often hop as small polarons, while in our tests the electrons' masses of 12 semiconductors were 8% off HSE06's."}, "notes": ["A carrier's mass is the harmonic mean over directions.", "The distance to the next band is the least at one k-point, among the states within 0.1 eV of the edge.", "The remaining notes are on the crystal's structure and ground state.", "The gap in r²SCAN+rVV10 is typically 20 to 30% too narrow, by our tests."], "structure": {"origin_choice": 2, "cell": {"a": 11.172, "c": 6.493}, "sites": [["Na", "2c", 0.25, 0.25, 0.0753], ["Ca", "4d", 0, 0, 0], ["Al", "8h", 0.0952, 0.9048, 0.5], ["H", "8i", 0.25, 0.5564, 0.2619], ["H", "8j", 0.121, 0.121, 0.4171], ["C", "8i", 0.25, 0.5115, 0.8449], ["O", "8i", 0.25, 0.0371, 0.0221], ["O", "8i", 0.25, 0.5937, 0.397], ["O", "8j", 0.0607, 0.0607, 0.3877], ["O", "16k", 0.0367, 0.6497, 0.2411], ["Cl", "2c", 0.25, 0.25, 0.5286]], "relaxed_in": "r²SCAN+rVV10", "starting_structure": "a measured one from the Crystallography Open Database"}, "values": {"electron_mass_mₑ": 0.66, "electron_masses_by_direction_mₑ": {"in the ab plane": 0.64, "along c": 0.7}, "electron_density_of_states_mass_mₑ": 0.64, "effective_density_of_conduction_states_at_300_K_per_cm3": 1.3e+19, "conduction_bottom_at": "Γ", "distance_to_the_next_conduction_band_eV": 0.26, "hole_mass_mₑ": 6.7, "hole_masses_by_direction_mₑ": {"in the ab plane": 5.2, "along c": 16}, "hole_density_of_states_mass_mₑ": 8.8, "effective_density_of_valence_states_at_300_K_per_cm3": 6.5e+20, "valence_top_at": "A", "distance_to_the_next_valence_band_eV": 0.0}, "ground_state": {"method": "r²SCAN+rVV10", "program": "dft", "energy_above_hull_meV_per_atom": 0, "magnetic_order": "none"}, "notes_on_the_results": {"notes": ["Two bands meet at the valence top, to within 5 meV."]}, "run_times": {"this_property": ["r²SCAN+rVV10 single point with band energies, 6 runs (80 atoms, 12 k-points): from 12 s (bands at 1 k-point) to 3.3 min (bands at 320 k-points) on 16 vCPUs (AMD EPYC), summing to 8.2 min.", "BoltzTraP2, band interpolation and Boltzmann transport (80 atoms, 18 bands, 223 irreducible k-points): 4 s on 4 vCPUs (AMD EPYC).", "Together these used 2.2 vCPU-hours."]}}